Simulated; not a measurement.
{"formula": "AlTiN2", "space_group": "P4/mmm", "property": "Raman spectrum", "method": {"name": "harmonic modes at Γ, from force constants by perturbation theory in r²SCAN", "program": "The DFT code, with our own scripts for the modes and their symmetries", "known_error": "In our tests on 8 metals, half of 23 measured Raman lines were met within 2.1%, but three were 13 to 15% off."}, "notes": ["The k-points can move a metal's low modes far: in our tests a denser mesh raised one by half in one metal, and made a large imaginary one real in another."], "caution": "The crystal's structure or ground state is in some doubt; see the notes after the results.", "values": {"lines_allowed_by_symmetry": 0, "strongest_line_cm-1": null, "strongest_line_percent_of_area": null, "strongest_line_efficiency_1e-9_per_cm_per_sr": 0, "total_efficiency_1e-9_per_cm_per_sr": 0, "lines": [], "optical_modes_by_where_symmetry_allows_them": {"infrared": "3A2u + 3Eu"}}, "structure": {"cell": {"a": 2.927, "c": 4.204}, "sites": [["Al", "1a", 0, 0, 0], ["Ti", "1d", 0.5, 0.5, 0.5], ["N", "1b", 0, 0, 0.5], ["N", "1c", 0.5, 0.5, 0]], "relaxed_in": "r²SCAN", "starting_structure": "an ordered model of a disordered alloy, made by putting other elements into a structure from the Materials Project or the Crystallography Open Database and relaxing it with the learned potential PET-OMat"}, "ground_state": {"method": "r²SCAN", "program": "dft", "energy_above_hull_meV_per_atom": 267, "magnetic_order": "none"}, "notes_on_the_results": {"notes": ["There is no first-order Raman line. Weaker scattering by pairs of phonons isn't calculated.", "A separate calculation of its harmonic spectrum, by frozen waves, found no imaginary mode at its own wavevectors.", "The remaining notes are on the crystal's structure and ground state.", "Another structure of this formula, one from the Materials Project in space group R-3m, lies 50 meV per atom below the crystal."]}, "run_times": {"this_property": ["r²SCAN DFPT Γ-point phonons with their ground state (4 atoms, 5,324 k-points): 99 s on 16 vCPUs (AMD EPYC)."]}}